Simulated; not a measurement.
{"material": "amorphous SiO₂/largely crystalline HfO₂ with an oxide layer of 75% W and 25% Ge", "family": "dipole layers between amorphous silica and largely crystalline hafnia", "design": {"dopant": "W", "codopant": "Ge", "share": 25}, "added_cations_1e14_per_cm2": {"Ge": 1.81, "W": 5.44}, "method": "Learned potentials made this structure. NEP89 quenched the two films, and PET-MAD relaxed them, and then, with every mass set to 25 u, melted the middle of the stack at 5000 K, held it at 3200 K for 4.5 ps, cooled it to 1400 K in 9 ps and then to 100 K, and relaxed it. r²SCAN at 500 eV (PAW, Γ point, dipole correction) then relaxed it for up to 12 steps, towards 0.12 eV/Å. Atoms tagged 0 stayed where the potentials put them, and those tagged 2 moved as one body. The undoped stacks' and crystalline oxides' values were calculated beforehand in the DFT code, with the same PAW files. A threshold shift is the vacuum step of a blank, which is the same stack with a layer of HfO₂, less this stack's.", "check_against_measurements": "This method missed its check: for six elements, differences between mean shifts were 0.32 V off, where 0.25 was allowed and predicting no change gives 0.44. That supports a large change's direction, and not its size. The other quantities are unchecked. No measured shift was compared for Ge. No measured shift was compared for W.", "limits": "There is no silicon channel, gate metal or fixed charge, and the layer was put at the interface by hand. The potentials have no explicit long-range electrostatics. PET-MAD's energies favour large dipoles more than r²SCAN's do, so it probably exaggerates differences between layers. The slab's free faces can set its gap. The melt's height is fixed by an assumed volume for each oxide, which the added thickness mostly repeats.", "note": "This is one small glass. Its step scatters from glass to glass by 0.6 to 1.2 V, depending on the layer, so only the mean of many is a prediction. A state's shares are as the DFT code divides it among the atoms, and another division would give other shares.", "zero_of_the_shifts": "The blank only adds HfO₂ to HfO₂, which should shift nothing, yet its vacuum step lies 0.26 ± 0.05 V from that of the stack with no layer, for an unknown cause. So the zero of these shifts is unsure by about that much, and those from the blank were mostly more negative than the measured ones.", "threshold_shift_of_all_cells_V": {"mean": -0.291, "standard_error": 0.09, "cells": 120, "mean_from_the_stack_with_no_layer": -0.028}, "r2SCAN": {"vacuum_step_hafnia_less_silica_eV": -0.771, "slab_gap_eV": 2.498, "highest_filled_state_shares": {"Si": 0.0, "O": 0.94, "Hf": 0.06, "W": 0.0, "Ge": 0.0}, "lowest_empty_state_shares": {"Si": 0.0, "O": 0.38, "Hf": 0.03, "W": 0.59, "Ge": 0.0}, "threshold_shift_V": -0.702, "largest_force_left_eV_per_angstrom": 1.059, "dopants": {"Ge": {"effective_coordination_number": 3.93, "oxygen_bond_angstrom": 1.744, "share_of_its_oxygens_on_Si": 0.38, "share_of_its_oxygens_on_Hf": 0.25}, "W": {"effective_coordination_number": 4.61, "oxygen_bond_angstrom": 1.84, "share_of_its_oxygens_on_Si": 0.15, "share_of_its_oxygens_on_Hf": 0.48}}, "Si_O_Si_bridges": 43, "oxygens_on_one_Si": 10, "O_O_bonds": 0}, "structure_from_the_learned_potentials": {"cell_angstrom": [10.5, 10.5, 30.0], "elements": "Si Si O O O O O Si O O Si O O O Si O O O Si O O Si Si O O O O Si O O O O Si O Si O Si O Si O O O O O Si O Si Si Si O O Si Si O O O O O O Si O O O O O Si O Si Si O Si O O O O Hf O Hf Hf Hf O O O O O O Hf Hf Hf O O O Hf Hf Hf O O O O O Hf O O O O Hf Hf O O Hf O Hf O O O Hf Hf O O O Hf Hf O O Hf O Hf Hf O Hf O Hf O O O O O O O O O O O O O O O W W O O O O O W W O O Ge W O O O W O O O Ge O O O O O O", "tags": "000111010100000011001001000110110001111011011111100000000101101100010110222122122112112112122112112122221111222212121212121111222122111111112222111111111111111111111111111111", "positions_angstrom": [[7.484, 8.54, 6.062], [7.099, 0.85, 6.051], [1.597, 6.34, 5.72], [8.327, 1.071, 10.892], [5.588, 4.859, 11.869], [7.132, 6.774, 13.813], [4.735, 9.194, 8.729], [2.394, 7.31, 10.926], [6.748, 2.186, 5.184], [8.79, 1.485, 13.382], [2.865, 2.581, 6.187], [6.34, 3.605, 7.295], [8.898, 7.745, 6.109], [1.711, 3.65, 5.75], [1.023, 4.974, 6.362], [5.766, 0.5, 6.951], [3.124, 4.136, 12.239], [7.986, 3.597, 11.874], [5.43, 6.338, 5.826], [4.28, 2.982, 5.547], [5.983, 2.473, 10.937], [6.027, 9.98, 8.201], [9.657, 0.68, 7.881], [10.334, 2.619, 11.465], [5.428, 6.012, 7.441], [2.886, 7.628, 7.677], [1.308, 4.886, 7.964], [4.089, 4.902, 11.233], [1.259, 6.403, 10.233], [9.919, 5.189, 6.17], [6.298, 0.278, 9.612], [1.873, 7.544, 12.434], [6.574, 5.019, 8.078], [10.076, 2.051, 8.675], [5.82, 3.424, 5.754], [1.733, 2.904, 9.985], [5.286, 1.074, 10.644], [3.768, 6.466, 10.975], [0.901, 6.608, 13.33], [6.456, 7.503, 5.396], [3.889, 1.403, 9.898], [10.058, 4.526, 9.668], [7.07, 8.876, 7.61], [4.851, 0.429, 12.096], [6.629, 3.937, 11.052], [6.762, 4.635, 9.611], [8.8, 2.215, 11.938], [3.847, 0.727, 13.37], [8.968, 10.08, 10.634], [3.097, 2.569, 7.787], [2.08, 8.963, 5.591], [1.762, 10.338, 6.421], [2.645, 7.499, 6.072], [8.332, 1.097, 7.071], [2.472, 10.2, 7.865], [7.482, 9.965, 5.251], [10.321, 6.966, 8.12], [2.582, 8.676, 10.093], [4.007, 6.961, 5.383], [0.457, 5.747, 9.037], [4.483, 1.911, 14.37], [2.395, 1.121, 5.666], [9.44, 10.066, 9.077], [4.005, 4.11, 9.794], [0.201, 0.15, 6.751], [9.241, 6.435, 6.999], [7.943, 5.784, 7.691], [0.144, 3.015, 9.854], [3.154, 8.936, 8.599], [10.157, 10.038, 11.8], [3.207, 2.762, 9.356], [5.884, 4.93, 5.098], [5.688, 4.232, 22.885], [5.69, 7.732, 22.879], [8.215, 0.739, 23.08], [7.887, 6.022, 19.071], [8.212, 7.737, 23.076], [4.431, 0.732, 24.463], [5.615, 4.311, 20.823], [9.681, 4.235, 24.474], [2.961, 7.729, 23.07], [8.117, 6.239, 11.383], [1.283, 6.025, 21.239], [0.44, 0.745, 22.881], [8.419, 1.322, 16.244], [5.87, 10.219, 16.169], [4.432, 4.23, 24.468], [8.108, 9.206, 19.66], [1.647, 3.264, 13.164], [5.721, 2.484, 24.842], [3.611, 2.775, 17.309], [0.437, 4.232, 22.892], [9.681, 7.735, 24.463], [2.726, 9.563, 19.129], [5.676, 0.874, 20.478], [3.282, 2.478, 24.897], [9.257, 7.427, 19.561], [6.772, 9.574, 21.212], [0.473, 9.487, 24.826], [1.443, 0.734, 19.284], [1.849, 9.483, 23.358], [0.439, 7.731, 22.881], [2.965, 0.735, 23.072], [3.282, 9.48, 24.884], [8.789, 0.792, 19.689], [0.117, 0.677, 20.816], [5.403, 7.526, 20.816], [5.26, 4.638, 15.522], [8.531, 5.99, 24.896], [9.684, 0.736, 24.466], [5.692, 0.742, 22.883], [1.845, 2.482, 23.371], [1.682, 2.436, 21.25], [5.721, 9.483, 24.83], [4.437, 5.84, 20.503], [7.097, 5.985, 23.368], [0.559, 4.219, 20.708], [8.213, 4.236, 23.088], [0.154, 2.85, 14.607], [3.283, 5.985, 24.894], [2.754, 2.342, 19.44], [7.1, 9.487, 23.366], [10.498, 10.463, 14.745], [6.909, 4.194, 19.236], [6.312, 6.334, 15.598], [6.929, 2.463, 21.199], [4.43, 7.73, 24.458], [1.845, 5.98, 23.37], [8.534, 9.486, 24.894], [0.482, 7.832, 20.681], [0.472, 5.987, 24.842], [7.097, 2.486, 23.373], [9.238, 4.671, 19.895], [6.279, 10.101, 18.84], [6.694, 7.642, 19.279], [0.846, 1.455, 16.904], [4.107, 8.85, 20.338], [3.781, 9.894, 14.301], [1.611, 9.535, 21.232], [3.009, 5.82, 17.13], [8.533, 2.485, 24.902], [5.721, 5.984, 24.835], [0.473, 2.482, 24.845], [2.962, 4.231, 23.085], [3.27, 9.499, 17.165], [1.439, 8.087, 19.021], [7.504, 6.137, 17.079], [7.02, 0.451, 17.362], [1.858, 5.303, 15.985], [2.607, 3.868, 14.981], [9.172, 2.894, 18.032], [6.78, 1.824, 18.747], [6.973, 5.952, 21.24], [9.917, 7.324, 13.184], [4.62, 2.972, 15.873], [10.161, 1.521, 15.701], [0.408, 4.876, 16.78], [0.723, 5.068, 12.996], [9.382, 10.293, 13.38], [8.225, 7.498, 12.532], [1.455, 6.76, 14.859], [8.065, 8.786, 11.058], [8.295, 9.693, 17.551], [8.372, 2.792, 19.539], [4.4, 2.744, 20.59], [4.981, 7.71, 15.689], [8.097, 9.213, 13.662], [4.332, 9.305, 15.864], [2.428, 1.389, 12.988], [6.079, 2.216, 16.437], [9.701, 2.573, 20.919], [1.676, 3.952, 19.148], [4.047, 0.718, 19.33], [9.614, 9.404, 21.012]]}, "structure_after_r2SCAN": {"cell_angstrom": [10.5, 10.5, 30.0], "elements": "Si Si O O O O O Si O O Si O O O Si O O O Si O O Si Si O O O O Si O O O O Si O Si O Si O Si O O O O O Si O Si Si Si O O Si Si O O O O O O Si O O O O O Si O Si Si O Si O O O O Hf O Hf Hf Hf O O O O O O Hf Hf Hf O O O Hf Hf Hf O O O O O Hf O O O O Hf Hf O O Hf O Hf O O O Hf Hf O O O Hf Hf O O Hf O Hf Hf O Hf O Hf O O O O O O O O O O O O O O O W W O O O O O W W O O Ge W O O O W O O O Ge O O O O O O", "tags": "000111010100000011001001000110110001111011011111100000000101101100010110222122122112112112122112112122221111222212121212121111222122111111112222111111111111111111111111111111", "positions_angstrom": [[7.484, 8.54, 6.062], [7.099, 0.85, 6.051], [1.597, 6.34, 5.72], [8.352, 1.16, 10.876], [5.604, 4.908, 11.822], [7.361, 6.714, 13.431], [4.735, 9.194, 8.729], [2.419, 7.314, 10.89], [6.748, 2.186, 5.184], [8.833, 1.632, 13.361], [2.865, 2.581, 6.187], [6.34, 3.605, 7.295], [8.898, 7.745, 6.109], [1.711, 3.65, 5.75], [1.023, 4.974, 6.362], [5.766, 0.5, 6.951], [3.146, 4.245, 12.18], [8.0, 3.708, 11.87], [5.43, 6.338, 5.826], [4.28, 2.982, 5.547], [6.014, 2.483, 10.95], [6.027, 9.98, 8.201], [9.657, 0.68, 7.881], [10.339, 2.693, 11.425], [5.428, 6.012, 7.441], [2.886, 7.628, 7.677], [1.308, 4.886, 7.964], [4.119, 4.968, 11.155], [1.304, 6.37, 10.222], [9.919, 5.189, 6.17], [6.345, 0.3, 9.574], [1.977, 7.543, 12.412], [6.574, 5.019, 8.078], [10.076, 2.051, 8.675], [5.82, 3.424, 5.754], [1.754, 2.931, 9.967], [5.327, 1.09, 10.588], [3.826, 6.52, 10.84], [1.116, 6.723, 13.512], [6.456, 7.503, 5.396], [3.935, 1.438, 9.856], [10.044, 4.522, 9.617], [7.07, 8.876, 7.61], [4.871, 0.377, 11.978], [6.636, 3.95, 11.039], [6.802, 4.665, 9.612], [8.819, 2.317, 11.912], [3.864, 0.707, 13.227], [9.008, 10.17, 10.674], [3.097, 2.569, 7.787], [2.08, 8.963, 5.591], [1.762, 10.338, 6.421], [2.645, 7.499, 6.072], [8.332, 1.097, 7.071], [2.472, 10.2, 7.865], [7.482, 9.965, 5.251], [10.321, 6.966, 8.12], [2.553, 8.701, 10.079], [4.007, 6.961, 5.383], [0.453, 5.752, 9.044], [4.603, 1.87, 14.165], [2.395, 1.121, 5.666], [9.455, 10.096, 9.102], [4.047, 4.129, 9.744], [0.201, 0.15, 6.751], [9.241, 6.435, 6.999], [7.943, 5.784, 7.691], [0.167, 3.033, 9.828], [3.154, 8.936, 8.599], [10.203, 10.131, 11.839], [3.22, 2.786, 9.344], [5.884, 4.93, 5.098], [6.185, 3.97, 22.487], [6.187, 7.471, 22.48], [8.712, 0.477, 22.681], [8.348, 5.762, 18.619], [8.71, 7.475, 22.678], [4.928, 0.47, 24.064], [6.137, 4.054, 20.409], [10.178, 3.973, 24.076], [3.458, 7.468, 22.671], [9.1, 6.584, 11.308], [1.712, 5.743, 20.817], [0.938, 0.484, 22.483], [8.694, 0.991, 16.01], [6.189, 9.944, 15.718], [4.93, 3.969, 24.07], [8.532, 8.913, 19.254], [1.809, 3.4, 13.294], [6.218, 2.223, 24.444], [4.09, 2.615, 17.171], [0.934, 3.971, 22.493], [10.178, 7.474, 24.065], [3.09, 9.261, 18.794], [6.17, 0.624, 20.076], [3.779, 2.216, 24.499], [9.682, 7.131, 19.178], [7.211, 9.305, 20.806], [0.97, 9.225, 24.427], [1.85, 0.478, 18.925], [2.347, 9.221, 22.96], [0.936, 7.47, 22.482], [3.462, 0.474, 22.674], [3.78, 9.219, 24.485], [9.29, 0.509, 19.217], [0.563, 0.37, 20.44], [5.865, 7.235, 20.429], [5.629, 4.49, 15.278], [9.029, 5.729, 24.498], [10.182, 0.475, 24.068], [6.189, 0.481, 22.485], [2.343, 2.221, 22.973], [2.149, 2.207, 20.875], [6.218, 9.222, 24.432], [4.925, 5.529, 20.165], [7.594, 5.723, 22.969], [1.006, 3.946, 20.307], [8.71, 3.974, 22.69], [0.297, 2.987, 14.739], [3.78, 5.724, 24.496], [3.216, 2.052, 19.102], [7.597, 9.225, 22.968], [10.749, 10.706, 14.713], [7.398, 3.905, 18.771], [6.592, 6.217, 15.221], [7.515, 2.225, 20.758], [4.927, 7.468, 24.059], [2.342, 5.718, 22.972], [9.031, 9.224, 24.496], [0.89, 7.546, 20.294], [0.969, 5.726, 24.444], [7.594, 2.225, 22.975], [9.684, 4.316, 19.421], [6.613, 9.844, 18.464], [7.147, 7.355, 18.882], [1.541, 1.451, 16.663], [4.442, 8.312, 19.834], [3.825, 9.843, 14.102], [2.05, 9.251, 20.832], [3.454, 5.794, 17.164], [9.031, 2.223, 24.503], [6.218, 5.722, 24.436], [0.97, 2.22, 24.446], [3.459, 3.97, 22.687], [3.648, 9.366, 16.872], [1.789, 7.812, 18.623], [7.841, 5.993, 16.649], [7.397, 0.077, 16.932], [2.225, 5.417, 16.037], [2.844, 3.916, 15.022], [9.75, 2.549, 17.556], [7.282, 1.538, 18.346], [7.491, 5.664, 20.814], [10.174, 7.497, 13.633], [4.985, 2.831, 15.671], [10.536, 1.686, 15.906], [0.729, 5.148, 16.831], [0.878, 5.165, 13.255], [9.542, 10.504, 13.474], [8.645, 7.67, 12.544], [1.983, 6.9, 14.908], [8.099, 8.903, 11.126], [8.593, 9.247, 17.153], [8.827, 2.484, 19.14], [4.942, 2.492, 20.146], [5.164, 7.51, 15.278], [8.344, 9.306, 13.7], [4.593, 9.128, 15.501], [2.474, 1.448, 12.914], [6.416, 1.973, 16.084], [10.138, 2.276, 20.52], [2.07, 3.632, 18.742], [4.406, 0.34, 19.263], [10.028, 9.127, 20.625]]}, "run_times": ["melt and quench of 2 cells with the learned potential PET-MAD, 64 runs (174 atoms): 2,269 to 6,109 s each on 4 vCPUs (AMD EPYC, Intel Xeon).", "r²SCAN relaxation, 127 runs (174 atoms): 127 to 1,361 s each on 16 vCPUs (AMD EPYC, Intel Xeon).", "HSE06 single point, 4 runs (174 atoms): 421 to 807 s each on 16 vCPUs (AMD EPYC, Intel Xeon)."]}